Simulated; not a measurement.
{"formula": "Bi4V2O11", "space_group": "Cm", "property": "electric field gradients and quadrupole couplings", "method": {"name": "r²SCAN", "program": "dft", "known_error": "In our tests on 74 crystals, 83 quadrupole couplings of various elements lay typically 10% from the measured ones, and within 25% four times in five, though small ones can be far off."}, "notes": ["The gradients are for atoms at rest. Vzz is the tensor's principal value of largest size. A coupling is the size of eQVzz/h, for the isotope's tabulated quadrupole moment Q (Stone, IAEA, INDC(NDS)-0833, 2021, and for Bi arXiv:2503.19488). A site's number counts its element's sites in the structure's order. The gradients are calculated with harder PAW data than usual, which can change the gradients at elements other than Bi by about a tenth.", "Spin–orbit coupling is left out, which can move the gradients at and beside Bi. In our tests it moved some heavy elements' by next to nothing, and Bi's in Bi₂Se₃ by over half.", "The remaining notes are on the crystal's structure and ground state.", "With spin–orbit coupling a gap in r²SCAN is usually too narrow, so it needn't be nearer the real one than the gap without."], "caution": "Some of these results are doubtful; see the notes after them.", "structure": {"cell": {"a": 5.678, "b": 15.163, "c": 5.628, "beta": 92.18}, "sites": [["Bi", "4b", 0, 0.1612, 0], ["Bi", "4b", 0.0706, 0.3238, 0.4775], ["V", "2a", 0.0725, 0, 0.5126], ["V", "2a", 0.5022, 0, 0.9423], ["O", "2a", 0.2796, 0, 0.1191], ["O", "2a", 0.3732, 0, 0.6434], ["O", "2a", 0.9184, 0, 0.7548], ["O", "4b", 0.1319, 0.3988, -0.0022], ["O", "4b", 0.3006, 0.2472, 0.2248], ["O", "4b", 0.3201, 0.2502, 0.7073], ["O", "4b", 0.4913, 0.4023, 0.3819]], "relaxed_in": "r²SCAN", "starting_structure": "a calculated one from the Alexandria database"}, "values": {"sites": {"Bi1": {"Vzz_1e21_V_per_m2": -30.9, "asymmetry": 0.54, "Vzz_axis": "at 17° to its shortest bond (to O)", "isotope": "209Bi", "quadrupole_coupling_size_MHz": 316, "highest_NQR_line_MHz": 51.3}, "Bi2": {"Vzz_1e21_V_per_m2": -34.8, "asymmetry": 0.33, "Vzz_axis": "at 33° to its shortest bond (to O)", "isotope": "209Bi", "quadrupole_coupling_size_MHz": 355, "highest_NQR_line_MHz": 58.7}, "V1": {"Vzz_1e21_V_per_m2": -4.49, "asymmetry": 0.84, "isotope": "51V", "quadrupole_coupling_size_MHz": 5.65, "highest_NQR_line_MHz": 1.12}, "V2": {"Vzz_1e21_V_per_m2": -5.64, "asymmetry": 0.22, "isotope": "51V", "quadrupole_coupling_size_MHz": 7.09, "highest_NQR_line_MHz": 1.51}, "O1": {"Vzz_1e21_V_per_m2": -2.2, "asymmetry": 0.5, "isotope": "17O", "quadrupole_coupling_size_MHz": 1.36, "highest_NQR_line_MHz": 0.391}, "O2": {"Vzz_1e21_V_per_m2": 3.58, "asymmetry": 0.18, "isotope": "17O", "quadrupole_coupling_size_MHz": 2.22, "highest_NQR_line_MHz": 0.66}, "O3": {"Vzz_1e21_V_per_m2": -1.27, "asymmetry": 0.87, "isotope": "17O", "quadrupole_coupling_size_MHz": 0.788, "highest_NQR_line_MHz": 0.213}, "O4": {"Vzz_1e21_V_per_m2": -3.84, "asymmetry": 0.79, "isotope": "17O", "quadrupole_coupling_size_MHz": 2.38, "highest_NQR_line_MHz": 0.651}, "O5": {"Vzz_1e21_V_per_m2": -2.94, "asymmetry": 0.94, "isotope": "17O", "quadrupole_coupling_size_MHz": 1.82, "highest_NQR_line_MHz": 0.486}, "O6": {"Vzz_1e21_V_per_m2": -4.88, "asymmetry": 0.32, "isotope": "17O", "quadrupole_coupling_size_MHz": 3.02, "highest_NQR_line_MHz": 0.889}, "O7": {"Vzz_1e21_V_per_m2": 2.79, "asymmetry": 0.96, "isotope": "17O", "quadrupole_coupling_size_MHz": 1.72, "highest_NQR_line_MHz": 0.459}}}, "ground_state": {"method": "r²SCAN", "program": "dft", "energy_above_hull_meV_per_atom": 11, "magnetic_order": "none"}, "notes_on_the_results": {"notes": ["By Löwdin's projections, Bi1's p orbital along the axis of Vzz holds 0.58 electrons, and the two across it 0.50 each on average; Bi2's p orbital along the axis of Vzz holds 0.62 electrons, and the two across it 0.51 each on average. These counts move charge from anions to cations, so they compare only between sites with like neighbours, and to about 0.03 electron. So small an imbalance says little about the gradient.", "Where the asymmetry is near 1, Vzz's sign and axis say little.", "The remaining notes are on the crystal's structure and ground state.", "The crystal's relaxation moved far from the starting structure.", "The crystal lies 11 meV per atom above another structure of this formula, one from the Materials Project in space group P2_1/c.", "By learned potentials' estimate, a mixture with Bi₃VO₇ (from OQMD, space group P-1), which is large and not calculated here, lies about 10 meV per atom below the lowest calculated mixture of competing phases. That is too little for an estimate to count, so the energy above the hull may be too low. The estimate rests on a structure that a learned potential relaxed, and DFT didn't.", "Without spin–orbit coupling, a wide gap in r²SCAN of an oxide of Bi is typically within about 10% of the measured edge of absorption."]}, "run_times": {"this_property": ["r²SCAN single point with electric field gradients (17 atoms, 192 k-points, 800 eV cutoff): 18 s on 16 vCPUs (AMD EPYC).", "r²SCAN single point (17 atoms, 192 k-points): 11 s on 16 vCPUs (AMD EPYC).", "Together these used 7.7 vCPU-minutes."]}}